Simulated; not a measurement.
{"formula": "La2Al4O9", "space_group": "Pbam", "property": "elastic stiffness", "method": {"name": "r²SCAN, from the stresses under strains of about 1% with the atoms relaxed, at 0 K", "program": "dft", "known_error": "In our tests of r²SCAN on semiconductors and insulators without moments, the bulk modulus was typically 6% from the measured one (167 crystals), and the shear modulus 4%, mostly too high (57)."}, "notes": ["The constants are the independent ones, in Voigt's notation, with x along a and y in the plane of a and b.", "The first three moduli are a polycrystal's, as Hill's means of Reuss's and Voigt's bounds, and they give the sound speeds and the Debye temperature. The hydrostatic bulk modulus is a single crystal's, in the limit of zero pressure. The minimum conductivity is Cahill's estimate of what vibrations alone would carry in the same solid fully disordered, at high temperature, and isn't the crystal's.", "An elastically stable crystal can still have unstable vibrations.", "The remaining notes are on the crystal's structure and ground state.", "The gap in r²SCAN is typically 20 to 30% too narrow, by our tests."], "structure": {"cell": {"a": 7.639, "b": 8.395, "c": 5.666}, "sites": [["La", "4g", 0.1489, 0.325, 0], ["Al", "4e", 0, 0, 0.2588], ["Al", "4h", 0.1425, 0.6612, 0.5], ["O", "2d", 0, 0.5, 0.5], ["O", "4g", 0.1533, 0.0514, 0], ["O", "4h", 0.1479, 0.0727, 0.5], ["O", "8i", 0.103, 0.782, 0.2499]], "relaxed_in": "r²SCAN", "starting_structure": "a calculated one from the Materials Project"}, "values": {"bulk_modulus_GPa": 136, "shear_modulus_GPa": 75.1, "young_modulus_GPa": 190, "poisson_ratio": 0.27, "elastically_stable": true, "elastic_constants_GPa": {"C11": 242, "C12": 101, "C13": 76.5, "C22": 216, "C23": 74.2, "C33": 262, "C44": 58.1, "C55": 64.3, "C66": 108}, "density_g_per_cm3": 4.84, "hydrostatic_bulk_modulus_GPa": 136, "bulk_modulus_bounds_GPa": [136, 136], "shear_modulus_bounds_GPa": [72.9, 77.4], "universal_anisotropy_index": 0.31, "bulk_over_shear_modulus": 1.81, "young_moduli_along_x_y_z_GPa": [187, 166, 228], "linear_compressibilities_along_x_y_z_per_TPa": [2.22, 2.77, 2.38], "longitudinal_sound_speed_km_per_s": 6.98, "transverse_sound_speed_km_per_s": 3.94, "mean_sound_speed_km_per_s": 4.38, "debye_temperature_K": 568, "minimum_lattice_thermal_conductivity_W_per_m_K": 1.6}, "ground_state": {"method": "r²SCAN", "program": "dft", "energy_above_hull_meV_per_atom": 115, "magnetic_order": "none"}, "run_times": {"this_property": ["r²SCAN relaxation in a fixed cell for the elastic constants, 7 runs (30 atoms, 48 k-points): from 12 s (2 steps) to 28 s (5 steps) on 16 vCPUs (AMD EPYC), summing to 2.5 min."]}}